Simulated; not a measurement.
{"formula": "ZrNbC2", "space_group": "R-3m", "property": "optical response and colour of a metal", "method": {"name": "r²SCAN", "program": "dft", "known_error": "In our tests on 21 metals, its reflectance near 633 nm missed the measured one by 4 percentage points in the median, but by 19 to 28 in copper, TiN and AuAl₂, and in an earlier test by 38 in VN."}, "notes": ["The spectrum is that of independent particles, without local fields or spin–orbit coupling. The free electrons' damping isn't calculated, but taken as 0.1 eV. The transitions between bands are smeared by 0.1 eV, and their lifetimes, which would smooth peaks and dips, are left out.", "A reflectance is a flat surface's at normal incidence, and the colour is that of its mirror reflection in daylight. They and ε are means over polarisations. The film is free-standing and has that mean ε, and the sunlight is AM1.5G. The sphere is far smaller than the wavelength, and a value for a range is a mean over photon energy. The dip is the lowest clear local minimum from 390 to 750 nm, and its place is only rough.", "The lowest plasmon is taken as the first energy at which ε₁ rises through zero with an ε₂ under 2, or under 5 if that zero is sharp. The strongest peak of energy loss can lie far higher. Over 8 eV ε₁ often grazes zero, so the plasmon can be many eV wide, and another zero could have counted. Its energy hasn't been tested against measurement."], "values": {"unscreened_plasma_energy_of_free_electrons_eV": 5.69, "least_unscreened_plasma_energy_over_polarisations_eV": 5.57, "polarisation_of_plasmon_and_onset": "none, as they are those of the mean ε", "lowest_plasmon_eV": 17.1, "interband_onset_eV": null, "reflectance_percent": {"450 nm": 40, "550 nm": 31, "633 nm": 28, "650 nm": 28}, "permittivity_at_633_nm": {"ε1": 4.2, "ε2": 6.3}, "dip_in_reflectance": {"wavelength_nm": 630, "reflectance_percent": 28}, "interband_ε2": {"0.5 eV": 57, "0.75 eV": 18, "1 eV": 10, "1.25 eV": 8.4, "1.5 eV": 6.8, "2 eV": 5.9, "3 eV": 15, "5 eV": 11}, "colour_CIELAB": {"L*": 62, "a*": 1, "b*": -12, "C*": 12}, "sunlight_absorbed_by_an_opaque_piece_percent": 48, "daylight_through_a_10_nm_film_percent": 49, "width_of_hyperbolic_range_eV": 0.0, "absorption_of_a_small_sphere_in_water_um2_per_um3": {"400 to 700 nm": 11, "700 to 1350 nm": 13}, "mean_interband_ε2_from_800_to_2500_nm": 16}, "structure": {"cell": {"a": 3.24, "c": 15.938}, "sites": [["Zr", "3a", 0, 0, 0], ["Nb", "3b", 0, 0, 0.5], ["C", "6c", 0, 0, 0.2461]], "relaxed_in": "r²SCAN", "starting_structure": "a calculated one from the Materials Project"}, "ground_state": {"method": "r²SCAN", "program": "dft", "energy_above_hull_meV_per_atom": 0, "magnetic_order": "none"}, "notes_on_the_results": {"notes": ["The free electrons' plasma energy is 5.69 eV (5.6 across c and 5.9 along c). The mean ε₁ first rises through zero at 1.71 eV, but with an ε₂ of 6.7 that is too damped to count as a plasmon. The lowest zero that is sharp, or has little loss, is the plasmon at 17.10 eV.", "Up to 8 eV, the mean ε₂ of the transitions between bands has local peaks of 57 at 0.5 eV and 17 at 4.3 eV. It is already over 1 at 0.3 eV, the lowest energy that is looked at, so no onset is given. A clear window, in which it stays under 1 just above the plasmon, is looked for only where the plasmon lies under 5 eV.", "At 633 nm, depending on the polarisation, it reflects 29% across c and 26% along c, a contrast of 3 points.", "Between 0.5 and 5 eV, a small sphere of it in water absorbs with its most prominent peak at 1.60 eV, where its cross-section for each volume is 23 μm² per μm³ and ε is −1.7 + 6.3i for the polarisation that absorbs most. By 5 eV that cross-section has risen further, to 42. The sphere's plasmon needs ε₁ near −3.5 and a small ε₂.", "From 4.59 eV to 5.07 eV, ε₁ is negative for one polarisation and positive for another, and that is the widest of several such stretches. But to count as hyperbolic it has to be larger in size than ε₂ in both, and no such range is 0.05 eV wide. Within that stretch it comes nearest at 4.88 eV, where ε is 0.74 + 12i across c and −0.49 + 12i along c."]}, "run_times": {"this_property": ["r²SCAN single point with independent-particle optics (4 atoms, 1,323 k-points, 27 empty bands): 4.8 min on 4 vCPUs (AMD EPYC)."]}}